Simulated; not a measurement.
{"formula": "AgAlO2", "space_group": "P6_3/mmc", "property": "point defect", "of": {"defect": "Eu on Ag's site"}, "method": {"name": "HSE06 supercell at one k-point, with the atoms held where r²SCAN left them after a search in PBEsol, and corrected for its size", "program": "VASP 6.6.1, with our DFT code for the band gap and the permittivities, and pydefect 0.10.1 for the correction", "known_error": "Levels of a 4f shell weren't checked against measurement, but in r²SCAN Eu's lay 1.1 and 2.9 eV nearer the valence band, in two crystals, than an empirical model of spectra puts them."}, "notes": ["Charges from +2 to 0 were calculated, in a supercell of 96 atoms whose images lie 10.0 Å apart. There, at one mean-value k-point, away from Γ, VASP relaxed seven defect structures with PBEsol, and then, with r²SCAN, the best at each charge that the defect held. A relaxation stops, often at its first step in the second functional, once it is predicted to gain under 4 meV more in the first or 8 meV in the second, and that gain is counted. One that runs out of steps may have up to 50 meV left. The size correction (after Kumagai and Oba) uses a static permittivity of 8.1 to 11.0 by axis.", "Each charge's spin was set by Hund's rule.", "The remaining notes are on the crystal's structure and ground state.", "r²SCAN puts Cu's and Ag's filled d levels too high, so such a compound's gap is typically 0.8 to 1.5 eV too narrow, and can close."], "caution": "Some of these results are doubtful; see the notes after them.", "structure": {"cell": {"a": 2.88, "c": 12.26}, "sites": [["Ag", "2c", "1/3", "2/3", 0.25], ["Al", "2a", 0, 0, 0], ["O", "4f", "1/3", "2/3", 0.0779]], "relaxed_in": "r²SCAN", "starting_structure": "a measured one from the Crystallography Open Database"}, "values": {"stable_charges": null, "transition_levels": null}, "ground_state": {"method": "r²SCAN", "program": "our DFT code", "energy_above_hull_meV_per_atom": 0, "magnetic_order": "none"}, "notes_on_the_results": {"notes": ["VASP then ran HSE06 on three of the defect's structures and on the perfect cell, with the atoms held. Those are the states that were stable in r²SCAN or might become so, and the hybrid hasn't tested any other charge. The valence-band top is the perfect cell's highest level, moved by r²SCAN's step from its k-point to the true top, and the gap of 2.8 eV is HSE06's by our DFT code.", "Its levels in HSE06 aren't settled, since not every run finished soundly.", "Counting from the valence-band top, the study from r²SCAN's energies, in the same gap, has (+2/+1) at 1.20 eV; (+1/0) at 2.73 eV. Not all of that study's levels are settled.", "These further numbers aren't settled. HSE06 has only a state at a charge of +2, and so no level."]}, "run_times": {"this_property": ["Our DFT code, r²SCAN single point (8 atoms, 128 k-points): 5 s on 4 vCPUs (AMD EPYC).", "Our DFT code, HSE06 single point with band energies (8 atoms, 128 k-points, bands at 2 k-points): 14 s on 16 vCPUs (AMD EPYC).", "Our DFT code, r²SCAN single point with band energies (8 atoms, 300 k-points, bands at 4 k-points): 5 s on 4 vCPUs (AMD EPYC).", "Our DFT code, r²SCAN DFPT Γ-point phonons, permittivity and Born charges with their ground state (8 atoms, 300 k-points, further k-points of its own for the field's response): 13 s on 16 vCPUs (AMD EPYC).", "pydefect, finite-size charge corrections, 6 runs: 2 to 3 s each on 4 vCPUs, summing to 14 s.", "Its runs, timed or not, include those on the perfect crystal, and the semilocal search for the defect's structures."]}}